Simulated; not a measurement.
{"formula": "K2YHfS4", "space_group": "P2/m", "property": "Bader charges", "method": {"name": "r²SCAN, with Bader's analysis of the density", "program": "our DFT code", "known_error": "In our tests on over 100 crystals, our DFT code's and VASP's mean charges of an element differed by 0.01 e in the median, and by about 0.3 e at most, in perchlorates, where our DFT code's match a calculation with all the electrons."}, "notes": ["A Bader charge is not an oxidation state: in a salt it's usually smaller, and in an alloy it also counts how the atoms share the space.", "Our own script averages the atoms' charges, and gives any maximum of the density on a bond between two like atoms of a non-metal or metalloid to those atoms.", "Electrons between the atoms, as in an electride, count as an atom's unless the density has a maximum there.", "The values leave out spin–orbit coupling."], "structure": {"cell": {"a": 6.737, "b": 3.858, "c": 7.664, "beta": 106.79}, "sites": [["K", "1a", 0, 0, 0], ["K", "1e", 0.5, 0.5, 0], ["Y", "1f", 0, 0.5, 0.5], ["Hf", "1g", 0.5, 0, 0.5], ["S", "2m", 0.2503, 0, 0.7032], ["S", "2n", 0.2807, 0.5, 0.3018]], "relaxed_in": "r²SCAN", "starting_structure": "a calculated one from the Alexandria database"}, "values": {"mean_charges_e": {"K": 0.79, "Y": 1.95, "Hf": 2.09, "S": -1.41}, "mean_basin_volumes_Å3": {"K": 20.3, "Y": 14.5, "Hf": 13.6, "S": 30.5}}, "ground_state": {"method": "r²SCAN", "program": "our DFT code", "energy_above_hull_meV_per_atom": 41, "magnetic_order": "none"}, "run_times": {"this_property": ["Our DFT code, r²SCAN single point with Bader charges (8 atoms, 480 k-points): 17 s on 16 vCPUs (Intel Xeon)."]}}